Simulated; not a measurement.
{"formula": "RhPt4", "space_group": "I4/m", "property": "magnetic ground state among collinear orders", "method": {"name": "r²SCAN", "program": "dft", "known_error": "On metals with no moment on V to Ni or in an f shell in our tests, it told rightly whether a magnet has a net moment or is an antiferromagnet in 4 of 7, gave moments to 7 of 18 that have no magnetic order, and made weak magnets' moments several times too large. Its competing phases and elements may have used one too. Put on one zero, their energies agreed within 0.13 meV per atom in nine of ten, but about one magnetic run in fifty ended in another state."}, "notes": ["The moments are spins alone, and a site's is that within a sphere whose radius is about 0.4 of its atom's shortest bond.", "The values with spin–orbit coupling rest on a further run, with no atom moved and the spins started along c. All the others leave it out.", "The polarisation is averaged over about 0.1 eV.", "The magnetic orders were compared without spin–orbit coupling, which is strong on Rh, and can change which is lowest.", "r²SCAN can give a metal moments that are too large, or that the real one lacks, and can choose the wrong order."], "caution": "Some of these results are doubtful; see the notes after them.", "structure": {"cell": {"a": 6.2, "c": 3.917}, "sites": [["Rh", "2a", 0, 0, 0], ["Pt", "8h", 0.2011, 0.3985, 0]], "relaxed_in": "r²SCAN", "starting_structure": "a calculated one from the Alexandria database"}, "values": {"magnetic_order": "ferromagnetic", "kind_of_order_is_decided_in_this_method": true, "net_moment_μB_per_formula_unit": 2.4, "magnetisation_T": 0.37, "site_moments_μB": {"Rh": 1.01, "Pt": 0.37}, "spin_polarisation_at_fermi_level_percent": 6, "with_spin_orbit": {"sizes_of_spin_moments_μB": {"Rh": 0.84, "Pt": 0.27}, "net_spin_moment_μB_per_formula_unit": 1.85}, "without_it_on_the_same_k_points": {"sizes_of_spin_moments_μB": {"Rh": 0.94, "Pt": 0.31}, "net_spin_moment_μB_per_formula_unit": 2.12}, "list_of_orders": [{"order": "parallel spins", "energy_meV_per_magnetic_atom": 0}, {"order": "spins opposed in half of the Rh–Rh pairs at 4.80 Å (0.3 μB on Rh and no moment on Pt)", "energy_meV_per_magnetic_atom": 56}, {"order": "no moments", "energy_meV_per_magnetic_atom": 57}]}, "ground_state": {"method": "r²SCAN", "program": "dft", "energy_above_hull_meV_per_atom": 0}, "notes_on_the_results": {"notes": ["By their coarse meshes of k-points, the list's energies can be several meV off.", "This is the lowest state found from 11 collinear starts. The list's distances and energies, per Rh, are from rougher runs with fewer k-points, on the structure relaxed from parallel spins. With the two compared states relaxed and with the full k-points, the best other state lies 46 meV per Rh higher."]}}